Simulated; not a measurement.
{"formula": "InOF", "space_group": "Fddd", "property": "vacancy", "of": {"defect": "O vacancy", "charge": 0}, "method": {"name": "r²SCAN supercell, relaxed in a fixed cell", "program": "dft", "known_error": "In 25 pure metals the vacancy's energy was 0.3 eV from the measured one on average and up to 1.1 eV off, and O's in twelve oxides 0.8 eV and up to 1.9; no alloy or metallic compound was checked, and of magnetic compounds only two oxides, whose O vacancies were 0.3 and 0.9 eV too high."}, "notes": ["It is in a supercell of 72 atoms that repeats every 10.2 Å.", "In the compound the chemical potential of O is at most its element's, and wherever it is lower, the vacancy costs less by as much.", "Only the neutral defect was calculated, though in a crystal with a gap a charged one may cost less.", "The remaining notes are on the crystal's structure and ground state.", "The gap of an oxide of Zn, Cd, In or tetravalent Sn in r²SCAN is often half the real one."], "caution": "Some of these results are doubtful; see the notes after them.", "values": {"formation_energy_with_its_atom_put_in_its_element_eV": 4.46, "the_same_with_no_atom_moved_eV": 4.57, "element_as": "O₂ molecules", "change_of_net_moment_muB": 0.0}, "structure": {"origin_choice": 2, "cell": {"a": 7.06, "b": 8.392, "c": 10.224}, "sites": [["In", "16f", 0.125, 0.4246, 0.125], ["O", "16g", 0.125, 0.125, 0.4884], ["F", "16c", 0, 0, 0]], "relaxed_in": "r²SCAN", "starting_structure": "a measured one from the Crystallography Open Database"}, "ground_state": {"method": "r²SCAN", "program": "dft", "energy_above_hull_meV_per_atom": 0, "magnetic_order": "none"}, "notes_on_the_results": {"notes": ["Relaxing moves the nearest atoms: 4 In by 0.01 Å inwards on average. The distances that shorten by 0.4 Å or more, to under 3.6 Å, are 2 F–O from 3.91 to 3.48 Å.", "The crystal's gap in r²SCAN is 2.14 eV, and the vacancy leaves 2.0 electrons in levels about 0.3 eV under the conduction band. In so small a cell, the vacancy's energy can lie 0.5 eV from a lone one's.", "A learned potential (PET-OMat) finds the crystal itself ready to distort, which may be its own error, so DFT started from the undistorted crystal. Other minima weren't looked for, and one may be lower."]}, "run_times": {"this_property": ["The learned potential PET-OMat, relaxations of a supercell with a vacancy (71 atoms, 1 defect position): 47 s on 16 vCPUs (AMD EPYC).", "r²SCAN relaxation in a fixed cell, 2 runs (9 k-points): 26 s (72 atoms, 5 steps) and 34 s (71 atoms, 8 steps) on 16 vCPUs (AMD EPYC).", "r²SCAN single point, 4 runs (71 atoms): from 16 s (9 k-points) to 38 s (3×3×3 k-mesh) on 16 vCPUs (AMD EPYC), summing to 1.7 min.", "r²SCAN single point, 2 runs (12 atoms): 7 s (54 k-points) and 14 s (162 k-points) on 4 vCPUs (AMD EPYC).", "Together these used 57 vCPU-minutes.", "Its runs, timed or not, include those on the perfect crystal, but not any shared ones behind its element's energy."]}}